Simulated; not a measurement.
{"material": "amorphous SiO₂/largely crystalline HfO₂ with an oxide layer of Sr, at 10.9×10¹⁴ cations/cm²", "family": "thinner and thicker dipole layers between amorphous silica and largely crystalline hafnia", "design": {"dopant": "Sr", "codopant": null, "share": 50, "cations": 12}, "added_cations_1e14_per_cm2": {"Sr": 10.88}, "method": "Learned potentials made this structure. NEP89 quenched the two films, and PET-MAD relaxed them, and then, with every mass set to 25 u, melted the middle of the stack at 5000 K, held it at 3200 K for 4.5 ps, cooled it to 1400 K in 9 ps and then to 100 K, and relaxed it. r²SCAN at 500 eV (PAW, Γ point, dipole correction) then relaxed it for up to 12 steps, towards 0.12 eV/Å. Atoms tagged 0 stayed where the potentials put them, and those tagged 2 moved as one body. The undoped stacks' and crystalline oxides' values were calculated beforehand in the DFT code, with the same PAW files. A threshold shift is the vacuum step of a blank, which is the same stack with a layer of HfO₂, less this stack's. The blank's layer has as many cations as this one. What HSE06 adds to the blank is taken from a blank with eight. No cell was tested for whether bonds still join the silica to the hafnia.", "check_against_measurements": "At this dose the method failed its check. With La, Al and Y, mean shifts from the blank were 0.37 V off, where predicting no shift gives 0.29, though the three came out in the measured order. From the stack with no layer, which wasn't the check's zero, they were 0.20 V off. The measured values were interpolated or scaled from other doses, and the other elements and quantities are unchecked at this one. Measured with Sr alone, in other stacks: the most negative of five caps of unknown dose (Kirsch et al., Applied Physics Letters, 2008), whose shifts were 0.25 to 0.6 V in size (Sivasubramani et al., VLSI Symposium 2007).", "limits": "There is no silicon channel, gate metal or fixed charge, and the layer was put at the interface by hand. The potentials have no explicit long-range electrostatics. PET-MAD's energies favour large dipoles more than r²SCAN's do, so it probably exaggerates differences between layers. The slab's free faces can set its gap. The melt's height is fixed by an assumed volume for each oxide, which the added thickness mostly repeats.", "note": "This is one small glass. Its step scatters from glass to glass by 0.6 to 1.2 V, depending on the layer, so only the mean of many is a prediction. A state's shares are as the DFT code divides it among the atoms, and another division would give other shares.", "zero_of_the_shifts": "The blank only adds HfO₂ to HfO₂, which should shift nothing, yet its vacuum step lies 0.41 ± 0.05 V from that of the stack with no layer, for an unknown cause. So the zero of these shifts is unsure by about that much, and those from the blank were mostly more negative than the measured ones.", "threshold_shift_of_all_cells_V": {"mean": -1.608, "standard_error": 0.092, "cells": 128, "mean_from_the_stack_with_no_layer": -1.198}, "r2SCAN": {"vacuum_step_hafnia_less_silica_eV": 0.314, "slab_gap_eV": 3.195, "highest_filled_state_shares": {"O": 0.94, "Si": 0.0, "Hf": 0.02, "Sr": 0.04}, "lowest_empty_state_shares": {"O": 0.47, "Si": 0.05, "Hf": 0.01, "Sr": 0.46}, "threshold_shift_V": -1.571, "largest_force_left_eV_per_angstrom": 0.098, "dopants": {"Sr": {"effective_coordination_number": 5.63, "oxygen_bond_angstrom": 2.549, "share_of_its_oxygens_on_Si": 0.49, "share_of_its_oxygens_on_Hf": 0.56}}, "Si_O_Si_bridges": 41, "oxygens_on_one_Si": 14, "O_O_bonds": 0}, "HSE06_on_that_structure": {"vacuum_step_hafnia_less_silica_eV": 0.198, "slab_gap_eV": 4.209}, "structure_from_the_learned_potentials": {"cell_angstrom": [10.5, 10.5, 30.0], "elements": "O Si Si O O Si Si O O Si O O Si O O O O O Si O O O O O O O O O Si O O Si O O O Si Si O O O Si O O O Si O O Si O O Si Si Si O Si O O O O Si O O Si Si Si O Si Si O O O O Hf Hf O Hf Hf O O O Hf Hf O O O O O O O O O O Hf O O O Hf Hf Hf O O O O O O Hf O Hf O O O O O O O O O Hf Hf Hf O O O Hf O O O Hf O O Hf Hf Hf O O Hf O O Hf O O Hf O Hf O O Sr O Sr O Sr Sr Sr O Sr O Sr O O O Sr Sr O O Sr Sr O Sr", "tags": "100010111110100100110000101010101110111100001000010111000110101000100110121112112212122212122221121221112221121211222221211111121211212222111122111111111111111111111111", "positions_angstrom": [[10.234, 0.033, 10.012], [2.773, 7.508, 6.031], [5.548, 6.995, 6.835], [3.584, 1.217, 7.776], [2.555, 1.274, 10.118], [3.217, 6.475, 8.541], [0.095, 4.759, 10.397], [1.928, 9.764, 15.923], [4.657, 10.159, 9.823], [7.374, 6.866, 15.09], [6.873, 3.757, 10.451], [2.497, 7.604, 7.631], [1.9, 2.325, 11.137], [8.548, 8.969, 5.873], [0.393, 4.509, 6.61], [9.64, 10.159, 12.747], [6.854, 7.806, 7.347], [10.115, 5.268, 8.973], [3.945, 1.024, 9.319], [5.98, 0.418, 12.095], [9.142, 8.653, 8.443], [6.147, 5.694, 6.074], [2.276, 0.732, 5.644], [8.913, 0.657, 7.41], [1.162, 3.556, 10.365], [10.33, 0.14, 5.266], [0.807, 1.512, 12.011], [8.212, 4.478, 7.317], [9.97, 0.616, 11.536], [4.796, 1.503, 5.494], [9.218, 4.233, 11.121], [2.027, 4.667, 6.563], [2.896, 6.809, 10.094], [8.486, 2.473, 9.041], [4.986, 2.176, 9.758], [0.05, 9.358, 8.864], [5.477, 3.673, 9.547], [8.62, 6.269, 14.2], [6.363, 8.55, 11.181], [1.806, 8.081, 12.2], [6.69, 4.342, 6.774], [7.545, 0.778, 5.15], [4.416, 7.71, 5.879], [2.776, 3.269, 6.154], [6.088, 10.076, 10.705], [5.593, 3.934, 7.916], [2.401, 5.958, 5.596], [9.656, 5.201, 7.425], [9.346, 6.672, 6.814], [8.74, 1.759, 11.506], [8.824, 0.057, 5.878], [3.237, 8.857, 15.455], [1.529, 7.376, 10.835], [0.802, 8.207, 9.682], [1.202, 10.078, 5.971], [2.55, 5.073, 8.052], [4.798, 6.534, 8.195], [0.59, 6.034, 11.246], [4.28, 9.654, 14.455], [6.364, 1.635, 5.907], [4.483, 4.618, 10.429], [6.475, 1.238, 7.489], [8.315, 2.976, 10.554], [3.366, 1.736, 6.261], [7.773, 1.135, 8.472], [0.888, 9.844, 7.562], [4.035, 4.337, 12.029], [8.456, 7.984, 7.139], [6.737, 3.186, 5.662], [3.978, 1.043, 16.595], [7.264, 0.197, 9.69], [1.851, 8.677, 5.378], [4.709, 3.648, 20.719], [4.677, 2.297, 24.424], [6.294, 2.342, 20.834], [8.064, 3.521, 20.711], [10.056, 5.678, 19.362], [2.926, 1.148, 24.848], [5.391, 3.282, 15.68], [6.106, 7.776, 20.42], [2.924, 10.214, 23.321], [6.43, 10.213, 23.319], [3.05, 4.34, 16.902], [4.677, 3.55, 22.843], [1.005, 9.854, 18.744], [6.429, 8.84, 24.789], [9.927, 8.839, 24.8], [8.188, 8.802, 22.838], [3.155, 8.209, 19.64], [2.925, 6.401, 24.85], [8.487, 1.874, 19.532], [4.677, 0.825, 23.034], [9.924, 4.959, 23.325], [8.177, 6.078, 23.03], [6.428, 1.148, 24.847], [0.829, 7.045, 20.091], [7.989, 8.708, 20.605], [4.676, 7.547, 24.421], [1.025, 3.956, 16.913], [1.169, 8.801, 22.838], [8.179, 3.552, 22.841], [9.851, 9.554, 21.09], [4.93, 4.317, 18.826], [6.483, 10.158, 21.207], [1.176, 0.828, 23.032], [2.924, 4.96, 23.328], [4.676, 6.075, 23.035], [1.545, 3.135, 20.737], [6.498, 4.829, 21.171], [6.428, 3.589, 24.796], [6.248, 1.897, 17.819], [8.179, 0.828, 23.029], [9.875, 2.84, 17.197], [9.866, 4.566, 21.159], [1.176, 3.55, 22.845], [2.923, 8.84, 24.789], [6.427, 6.4, 24.848], [8.179, 2.295, 24.423], [6.427, 4.961, 23.325], [2.814, 10.393, 17.802], [4.678, 8.8, 22.838], [6.163, 7.014, 13.934], [3.032, 4.783, 21.203], [6.677, 0.914, 19.498], [8.3, 4.574, 19.007], [4.754, 10.404, 19.041], [0.468, 1.638, 20.294], [8.178, 7.547, 24.421], [1.632, 1.687, 17.542], [9.922, 3.587, 24.799], [1.251, 8.932, 20.582], [10.244, 1.238, 18.41], [1.173, 7.548, 24.422], [2.848, 10.058, 21.289], [9.924, 6.396, 24.85], [9.927, 10.209, 23.323], [9.927, 1.144, 24.85], [1.174, 6.076, 23.034], [4.596, 9.108, 20.629], [0.921, 3.84, 14.974], [1.12, 4.241, 19.145], [4.438, 2.853, 17.302], [2.927, 3.59, 24.8], [1.176, 2.294, 24.427], [7.72, 9.75, 18.885], [7.698, 8.382, 15.634], [7.209, 5.6, 12.271], [6.818, 5.928, 16.298], [7.533, 9.263, 13.251], [3.298, 2.37, 20.121], [6.538, 6.152, 18.838], [0.456, 1.124, 15.106], [6.024, 9.91, 16.792], [3.266, 5.546, 12.713], [2.846, 6.004, 18.934], [9.569, 0.21, 16.815], [4.162, 8.0, 12.569], [3.923, 8.74, 16.958], [0.19, 5.821, 17.374], [5.355, 3.999, 12.882], [4.472, 5.438, 15.053], [4.716, 1.649, 13.812], [2.886, 7.397, 14.866], [3.085, 2.934, 12.089], [9.674, 8.464, 17.314], [0.995, 6.1, 13.868], [8.714, 7.257, 19.389], [7.709, 3.614, 16.768]]}, "structure_after_r2SCAN": {"cell_angstrom": [10.5, 10.5, 30.0], "elements": "O Si Si O O Si Si O O Si O O Si O O O O O Si O O O O O O O O O Si O O Si O O O Si Si O O O Si O O O Si O O Si O O Si Si Si O Si O O O O Si O O Si Si Si O Si Si O O O O Hf Hf O Hf Hf O O O Hf Hf O O O O O O O O O O Hf O O O Hf Hf Hf O O O O O O Hf O Hf O O O O O O O O O Hf Hf Hf O O O Hf O O O Hf O O Hf Hf Hf O O Hf O O Hf O O Hf O Hf O O Sr O Sr O Sr Sr Sr O Sr O Sr O O O Sr Sr O O Sr Sr O Sr", "tags": "100010111110100100110000101010101110111100001000010111000110101000100110121112112212122212122221121221112221121211222221211111121211212222111122111111111111111111111111", "positions_angstrom": [[10.267, 0.062, 9.972], [2.773, 7.508, 6.031], [5.548, 6.995, 6.835], [3.584, 1.217, 7.776], [2.618, 1.263, 10.13], [3.217, 6.475, 8.541], [0.122, 4.753, 10.391], [1.972, 9.719, 15.834], [4.691, 10.107, 9.731], [7.45, 6.972, 14.83], [6.893, 3.799, 10.407], [2.497, 7.604, 7.631], [1.949, 2.364, 11.095], [8.548, 8.969, 5.873], [0.393, 4.509, 6.61], [9.757, 10.185, 12.702], [6.854, 7.806, 7.347], [10.115, 5.268, 8.973], [3.99, 1.005, 9.31], [5.996, 0.308, 12.0], [9.142, 8.653, 8.443], [6.147, 5.694, 6.074], [2.276, 0.732, 5.644], [8.913, 0.657, 7.41], [1.198, 3.561, 10.282], [10.33, 0.14, 5.266], [0.833, 1.577, 11.956], [8.212, 4.478, 7.317], [10.022, 0.654, 11.497], [4.796, 1.503, 5.494], [9.247, 4.228, 11.103], [2.027, 4.667, 6.563], [2.909, 6.849, 10.075], [8.48, 2.468, 9.043], [5.055, 2.139, 9.748], [0.05, 9.358, 8.864], [5.489, 3.656, 9.538], [8.685, 6.587, 13.814], [6.45, 8.452, 11.018], [1.784, 8.158, 12.145], [6.69, 4.342, 6.774], [7.545, 0.778, 5.15], [4.416, 7.71, 5.879], [2.776, 3.269, 6.154], [6.124, 9.988, 10.613], [5.593, 3.934, 7.916], [2.401, 5.958, 5.596], [9.656, 5.201, 7.425], [9.346, 6.672, 6.814], [8.744, 1.751, 11.485], [8.824, 0.057, 5.878], [3.309, 8.896, 15.295], [1.532, 7.387, 10.817], [0.78, 8.179, 9.648], [1.202, 10.078, 5.971], [2.55, 5.073, 8.052], [4.798, 6.534, 8.195], [0.625, 6.033, 11.213], [4.198, 9.751, 14.214], [6.364, 1.635, 5.907], [4.445, 4.614, 10.315], [6.475, 1.238, 7.489], [8.317, 2.992, 10.558], [3.366, 1.736, 6.261], [7.773, 1.135, 8.472], [0.888, 9.844, 7.562], [4.053, 4.409, 11.948], [8.456, 7.984, 7.139], [6.737, 3.186, 5.662], [4.038, 1.098, 16.355], [7.305, 0.14, 9.641], [1.851, 8.677, 5.378], [4.868, 3.94, 20.356], [4.794, 2.527, 24.08], [6.406, 2.592, 20.536], [8.19, 3.773, 20.38], [10.181, 5.895, 19.007], [3.043, 1.378, 24.504], [5.374, 3.304, 15.48], [6.182, 7.991, 20.009], [3.041, 10.444, 22.977], [6.546, 10.443, 22.975], [3.123, 4.467, 16.65], [4.793, 3.78, 22.499], [1.017, 10.073, 18.469], [6.546, 9.07, 24.445], [10.044, 9.069, 24.457], [8.304, 9.032, 22.494], [3.189, 8.596, 19.174], [3.041, 6.631, 24.506], [8.59, 2.105, 19.229], [4.794, 1.055, 22.69], [10.041, 5.189, 22.981], [8.293, 6.308, 22.686], [6.544, 1.378, 24.504], [0.966, 7.274, 19.718], [8.103, 8.908, 20.276], [4.793, 7.777, 24.077], [1.105, 4.099, 16.62], [1.285, 9.031, 22.494], [8.296, 3.782, 22.497], [9.94, 9.797, 20.76], [5.112, 4.57, 18.447], [6.573, 10.34, 20.886], [1.292, 1.058, 22.688], [3.04, 5.191, 22.984], [4.792, 6.305, 22.691], [1.704, 3.396, 20.374], [6.624, 5.088, 20.812], [6.545, 3.819, 24.452], [6.282, 2.045, 17.582], [8.295, 1.058, 22.685], [9.966, 3.037, 16.976], [9.992, 4.817, 20.805], [1.292, 3.78, 22.501], [3.039, 9.07, 24.445], [6.543, 6.63, 24.504], [8.295, 2.525, 24.079], [6.543, 5.192, 22.981], [2.922, 10.444, 17.62], [4.794, 9.03, 22.494], [6.19, 7.158, 13.744], [3.172, 5.025, 20.844], [6.797, 1.133, 19.253], [8.433, 4.799, 18.666], [4.899, 10.606, 18.768], [0.608, 1.916, 19.958], [8.295, 7.777, 24.077], [1.722, 1.824, 17.238], [10.039, 3.817, 24.455], [1.328, 9.152, 20.285], [10.322, 1.408, 18.134], [1.29, 7.778, 24.078], [2.95, 10.282, 20.943], [10.04, 6.626, 24.506], [10.044, 10.439, 22.979], [10.043, 1.374, 24.506], [1.291, 6.306, 22.69], [4.702, 9.313, 20.306], [0.991, 3.921, 14.688], [1.258, 4.508, 18.807], [4.415, 2.937, 17.14], [3.043, 3.82, 24.456], [1.292, 2.524, 24.083], [7.88, 9.994, 18.596], [7.733, 8.448, 15.496], [7.193, 5.952, 11.919], [6.983, 5.906, 15.944], [7.645, 9.326, 13.147], [3.467, 2.684, 19.59], [6.704, 6.388, 18.415], [0.651, 1.22, 14.871], [6.151, 10.089, 16.585], [3.272, 5.628, 12.581], [2.973, 6.292, 18.518], [9.621, 0.43, 16.469], [4.164, 8.079, 12.46], [4.127, 8.812, 16.719], [0.311, 6.017, 16.978], [5.41, 4.116, 12.733], [4.598, 5.483, 14.868], [4.729, 1.68, 13.75], [2.978, 7.425, 14.736], [3.119, 2.993, 12.032], [9.852, 8.68, 16.99], [0.972, 6.251, 13.845], [8.85, 7.483, 19.059], [7.742, 3.644, 16.548]]}, "run_times": ["melt and quench of 2 cells with the learned potential PET-MAD, 64 runs (168 atoms): 3,206 to 5,577 s each on 4 vCPUs (AMD EPYC, Intel Xeon).", "r²SCAN relaxation, 128 runs (168 atoms): 98 to 1,326 s each on 16 vCPUs (AMD EPYC, Intel Xeon).", "HSE06 single point, 4 runs (168 atoms): 426 to 1,154 s each on 16 vCPUs (AMD EPYC, Intel Xeon)."]}